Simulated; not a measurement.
{"formula": "CoPt3", "space_group": "P4/mmm", "property": "magnetic moments under pressure", "method": {"name": "r²SCAN, from cells of slightly less and more volume with the shape and atoms relaxed, at 0 K", "program": "dft", "known_error": "In our tests of r²SCAN on three strongly magnetic metals, the net moment's fall with pressure was within 12% of the measured one in two of them, but three times too small in YFe₂, and in 29 crystals whose d ln m/d ln V was 1 or more, another meta-GGA found no magnetic order in half, and typically differed by a factor of two in the rest."}, "notes": ["The values leave out spin–orbit coupling.", "The remaining notes are on the crystal's structure and ground state.", "r²SCAN puts the magnetic metals Cr, Fe and Co too low in energy beside many of their compounds, so one that has been made can seem unstable, most of all where that element is among its competing phases.", "r²SCAN can give a metal moments that are too large, or that the real one lacks, and can choose the wrong order."], "values": {"log_moment_slope_with_log_volume": 0.28, "hydrostatic_bulk_modulus_GPa": 250}, "structure": {"cell": {"a": 2.722, "c": 7.73}, "sites": [["Co", "1a", 0, 0, 0], ["Pt", "1b", 0, 0, 0.5], ["Pt", "2h", 0.5, 0.5, 0.231]], "relaxed_in": "r²SCAN", "starting_structure": "a calculated one from the Alexandria database"}, "ground_state": {"method": "r²SCAN", "program": "dft", "energy_above_hull_meV_per_atom": 23, "magnetic_order": "ferromagnetic"}, "notes_on_the_results": {"notes": ["With 2% less and more volume (steps of 0.02 in ln V), and the shape and atoms relaxed, in the same magnetic order, the pressure changes by +5.27 and −4.74 GPa, which is a bulk modulus of 250 GPa. Each 1% of volume changes a by 0.30% and c by 0.40%.", "The integral of the spin density's size, which is 0.85 μB per atom, changes by −0.59% when squeezed and by +0.52% when stretched, so d ln m/d ln V is 0.28. The net moment changes by −0.014 and +0.013 μB per formula unit.", "The remaining notes are on the crystal's structure and ground state.", "The crystal lies 23 meV per atom above another structure of this formula, a measured one (COD 1524398) in space group Pm-3m."]}, "run_times": {"this_property": ["r²SCAN relaxation in a fixed cell, 5 runs (4 atoms, 3,468 k-points, spin-polarised): from 12 s (1 step) to 20 s (3 steps) on 16 vCPUs (AMD EPYC), summing to 77 s."]}}